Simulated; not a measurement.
{"formula": "LaNbO4", "space_group": "Cmc2_1", "property": "band gap", "method": {"name": "HSE06, without phonons or spin–orbit coupling, but for the values that name the coupling", "program": "dft"}, "notes": ["HSE06's band edges were sought on its k-mesh, at points where the ground state's bands lie at or near their edges, and where its own levels pointed to a narrower gap. So a place that symmetry doesn't fix is usually taken from those bands, and is only rough.", "Coordinates of k are in the reciprocal axes of the conventional cell."], "caution": "The crystal's structure or ground state is in some doubt; see the notes after the results.", "values": {"band_gap_eV": 4.42, "gap_type": "indirect", "valence_top_at": "near k = (0.5, 0.53, 0.3)", "conduction_bottom_at": "near k = (0, 1, 0.44)", "least_direct_gap_eV": 4.62, "least_direct_gap_at": "Γ", "band_gap_with_spin_orbit_eV": 4.41}, "measured": ["Measured on LaNbO4 (monoclinic fergusonite, C2/c): band gap 4.35 eV (powder, UV-vis diffuse reflectance).", "Measured on LaNbO4 (C2/c): optical gap 4.35 eV (from a fit that allows for excitons, at an unstated temperature, by diffuse reflectance, on a powder)."], "structure": {"cell": {"a": 3.947, "b": 14.639, "c": 5.682}, "sites": [["La", "4a", 0, 0.1702, 0], ["Nb", "4a", 0, 0.4148, 0.0497], ["O", "4a", 0, 0.0861, 0.5923], ["O", "4a", 0, 0.2998, 0.2585], ["O", "4a", 0, 0.3377, 0.7868], ["O", "4a", 0, 0.4682, 0.4037]], "relaxed_in": "r²SCAN", "starting_structure": "a calculated one from the Alexandria database"}, "ground_state": {"method": "r²SCAN", "program": "dft", "energy_above_hull_meV_per_atom": 33, "band_gap_eV": 3.43, "magnetic_order": "none"}, "notes_on_the_results": {"notes": ["The gap with spin–orbit coupling is HSE06's, less the 0.01 eV that the coupling takes from the gap in r²SCAN on this structure.", "The remaining notes are on the crystal's structure and ground state.", "The crystal lies 33 meV per atom above another structure of this formula, a measured one (COD 1525401) in space group C2/c."], "on_the_method": {"known_error": "In our tests on 35 oxides of early transition metals to which it gave over 4 eV, HSE06's gap was always wider than the measured one, mostly an edge of absorption, by 1.0 eV on average."}}, "run_times": {"this_property": ["HSE06 single point with band energies (12 atoms, 36 k-points, bands at 6 k-points): 24 s on 16 vCPUs (AMD EPYC).", "r²SCAN+SOC single point with band energies (12 atoms, 60 k-points, with a search for the band edges over many further k-points): 30 s on 16 vCPUs (AMD EPYC).", "Together these used 14 vCPU-minutes.", "Of these, the runs added for a study of the band edges with spin–orbit coupling (methods run: r²SCAN+SOC) used 8.0 vCPU-minutes.", "A calculation may also rest on runs that weren't added for it."]}}